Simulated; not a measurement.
{"formula": "ZnMnIn2O6", "space_group": "R3", "property": "effective masses", "method": {"name": "r²SCAN+U without spin–orbit coupling or phonons, as the bare bands' conductivity masses, averaged over each edge's carriers at 300 K", "program": "The DFT code and BoltzTraP2 26.3.1"}, "notes": ["A carrier's mass is the harmonic mean over directions.", "The distance to the next band is the least at one k-point, among the states within 0.1 eV of the edge.", "A density-of-states mass is that of one band with both spins which would hold as many carriers.", "Spin–orbit coupling on its heavy atoms can change the masses markedly.", "The moments are held in their order, which a real crystal may have lost at 300 K. Another order, even of nearly the same energy, can halve or double a heavy mass.", "These masses can depend strongly on the U, and with the same U two codes differed by a quarter in one of our tests. Real carriers in such a crystal may hop as small polarons, which are left out.", "Coordinates of k are in the reciprocal axes of the conventional cell.", "The remaining notes are on the crystal's structure and ground state.", "In our tests on oxides, the gap in r²SCAN with a U missed measured ones by 0.5 eV on average, and was about as often too wide as too narrow.", "r²SCAN+U can choose the wrong magnetic order, or give one to a crystal that really has none."], "caution": "Some of these results are doubtful; see the notes after them.", "structure": {"cell": {"a": 5.267, "c": 13.866}, "sites": [["Zn", "3a", 0, 0, 0], ["Mn", "3a", 0, 0, 0.4836], ["In", "3a", 0, 0, 0.2723], ["In", "3a", 0, 0, 0.7801], ["O", "9b", 0.0036, 0.6225, 0.2207], ["O", "9b", 0.0599, 0.3712, 0.0605]], "relaxed_in": "r²SCAN+U (U = 1.7 eV on Mn)", "starting_structure": "a calculated one from the Alexandria database"}, "values": {"electron_mass_mₑ": 1.6, "electron_masses_by_direction_mₑ": {"in the ab plane": 1.8, "along c": 1.2}, "electron_density_of_states_mass_mₑ": 3.3, "effective_density_of_conduction_states_at_300_K_per_cm3": 1.5e+20, "conduction_bottom_at": "near k = (0.1, 0.32, 0.95)", "distance_to_the_next_conduction_band_of_its_spin_eV": 0.58, "distance_to_the_conduction_bottom_of_the_other_spin_eV": 0.79, "hole_mass_mₑ": 4.8, "hole_masses_by_direction_mₑ": {"in the ab plane": 4.8, "along c": 4.8}, "hole_density_of_states_mass_mₑ": 10, "effective_density_of_valence_states_at_300_K_per_cm3": 8.5e+20, "valence_top_at": "near k = (0.38, 0, 0.57)", "distance_to_the_next_valence_band_of_its_spin_eV": 0.0, "distance_to_the_valence_top_of_the_other_spin_eV": 0.05}, "ground_state": {"method": "r²SCAN+U", "program": "dft", "energy_above_hull_meV_per_atom": 50, "magnetic_order": "ferromagnetic"}, "notes_on_the_results": {"on_the_method": {"known_error": "We have no test on magnets or on bands as narrow as its holes', whose masses depend strongly on the functional and the U, and whose real carriers often hop as small polarons."}}, "run_times": {"this_property": ["r²SCAN+U single point with band energies, 6 runs (10 atoms, 8×8×8 k-mesh, spin-polarised): from 16 s (bands at 2 k-points) to 39 s (bands at 320 k-points) on 16 vCPUs (AMD EPYC), summing to 2.8 min.", "BoltzTraP2, band interpolation and Boltzmann transport (10 atoms, 6 bands, 579 irreducible k-points): 11 s on 4 vCPUs (AMD EPYC).", "Together these used 46 vCPU-minutes."]}}